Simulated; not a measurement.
{"material": "amorphous Ge₄₁Te₅₉", "family": "selector and phase-change alloys", "design": {"base": "Te", "second": "Ge", "second_percent": 41, "third": null, "third_percent": 0, "fourth": null, "fourth_percent": 0}, "nominal_atomic_percent": {"Ge": 41.0, "Te": 59.0}, "method": "One cell of this glass, which learned potentials quenched from the melt and DFT then relaxed. One cell's values scatter about the glass's. The melts were cooled under a load, which was chosen to bring six trial glasses near their measured densities. So fast a quench leaves more disorder than a real glass has, and the composition may really crystallise or unmix. VASP then calculated the cells in r²SCAN+rVV10 at one k-point, without spin. A learned potential proposes how the ions follow a strain or a field, and directions in which it slides are pinned. That can leave one cell's modulus a fifth too high. The moduli are Voigt's averages, an upper bound. Neighbours are counted within 0.4 Å of the sum of their covalent radii but not across four-membered rings, and their means are over the atoms. The mean bond length averages each kind of bond's median. The formation energy is from the elements' crystals and molecules, with no correction. The electrons' responses are plain r²SCAN's. The spectrum is of independent electrons on a finer mesh, with the empty bands raised by HSE06's shift. Tauc's line is fitted where α is 100,000 to 400,000 per cm. The index is at 1550 nm, from that spectrum alone. The index leaves out the defects' absorption, below the Tauc gap or under 0.25 eV in r²SCAN. A nearly gapless cell's index can be a fifth from the others'.", "check_against_measurements": {"summary": "Against measurements on chalcogenide films and glasses, this method's mean error, and its root-mean-square error in a change, were: density 3% low and 4% (32 cases, and 1 with no value); Young's modulus 14% low and 20% (32 cases); index 7% high and 11% (18 cases); dielectric constant κ 4% high and 24% (8 cases, and 2 with no value); Tauc gap 22% low and 29% (27 cases). Over amorphous materials of all sorts, they were 1% high and 2% for 50 bond lengths, and 1% high and 13% for 53 coordination numbers. Between like materials the Tauc gap did no better than predicting no change. There were too few cases to judge dielectric constant κ. No formation energy or thermal conductivity was compared.", "properties": {"density": {"bar": "met", "least_change_taken_as_resolved": "10%"}, "Young's modulus": {"bar": "missed, with an error in a change of 20%, against a bar of 13% and 44% for predicting no change", "least_change_taken_as_resolved": "22%"}, "refractive index": {"bar": "missed, with an error in a change of 11%, against a bar of 3.5% and 22% for predicting no change", "least_change_taken_as_resolved": "13%"}, "mean bond length": {"bar": "missed, with an error in a change of 2.7% among films, against a bar of 2% and 22% for predicting no change", "least_change_taken_as_resolved": "4%"}, "mean coordination number": {"bar": "missed, with an error in a change of 13% (15% among films), against a bar of 10% and 69% for predicting no change", "least_change_taken_as_resolved": "17%"}}, "failed": {"Tauc gap, between like materials": "an error in a change of 29%, against a bar of 9% and 24% for predicting no change"}}, "atoms_in_the_cell": {"Ge": 41, "Te": 59}, "density_g_per_cm3": 5.573, "youngs_modulus_gpa": 29.332, "mean_coordination": 2.84, "mean_bond_length_angstrom": 2.692, "formation_energy_ev_per_atom": 0.055, "bulk_modulus_gpa": 21.294, "shear_modulus_gpa": 11.544, "failures": [], "structure_from_the_learned_potential": {"cubic_cell_side_angstrom": 14.648, "positions_angstrom": {"Ge": [[5.542, 5.617, 11.618], [12.356, 10.803, 3.522], [5.838, 12.842, 7.947], [12.18, 13.361, 4.071], [13.659, 12.17, 7.411], [5.458, 2.916, 0.562], [7.556, 9.95, 1.034], [10.358, 1.983, 13.514], [0.279, 10.157, 11.059], [2.062, 10.216, 3.697], [5.972, 9.229, 4.528], [6.203, 0.768, 11.774], [6.736, 2.656, 4.14], [6.609, 11.615, 4.352], [14.405, 2.276, 9.778], [11.363, 5.621, 9.745], [9.082, 0.966, 6.911], [4.379, 7.011, 0.012], [13.851, 4.869, 2.298], [0.052, 12.703, 10.729], [8.235, 3.677, 9.645], [7.263, 11.245, 11.516], [11.64, 8.718, 12.303], [9.139, 13.478, 1.081], [0.829, 8.087, 2.891], [11.47, 12.759, 12.597], [14.149, 14.429, 2.78], [1.908, 4.236, 13.405], [3.523, 12.423, 11.007], [8.856, 12.045, 5.271], [2.646, 10.824, 7.287], [14.19, 0.949, 13.544], [13.492, 8.602, 7.659], [2.415, 2.266, 3.784], [9.01, 2.488, 2.984], [8.497, 4.905, 7.514], [8.361, 7.541, 12.348], [0.145, 1.452, 6.51], [12.409, 4.853, 6.037], [6.42, 5.959, 6.617], [2.277, 4.811, 7.415]], "Te": [[14.467, 5.911, 14.351], [1.305, 8.19, 0.323], [13.205, 7.119, 10.865], [12.247, 10.667, 8.944], [8.88, 13.076, 12.685], [12.976, 7.384, 3.229], [8.148, 1.314, 0.544], [11.956, 14.471, 14.6], [0.484, 6.194, 6.087], [10.684, 7.653, 14.537], [14.231, 10.42, 5.553], [6.534, 1.862, 6.618], [13.362, 3.043, 12.255], [6.623, 7.475, 10.219], [6.812, 7.879, 2.46], [1.725, 5.581, 3.563], [4.767, 10.734, 9.095], [9.217, 4.955, 2.023], [13.03, 10.743, 13.336], [5.701, 5.128, 4.246], [6.479, 9.396, 13.379], [2.567, 10.329, 12.39], [3.685, 10.267, 1.499], [4.908, 0.23, 9.294], [9.116, 1.28, 9.615], [9.632, 14.202, 3.88], [10.304, 9.957, 5.014], [12.392, 13.991, 10.501], [6.749, 5.422, 13.901], [4.29, 6.349, 8.105], [12.338, 14.244, 6.552], [13.384, 2.803, 4.587], [11.294, 4.058, 0.433], [0.173, 12.253, 1.434], [9.639, 4.839, 11.562], [1.466, 4.35, 9.835], [7.341, 8.432, 6.585], [3.136, 6.449, 12.214], [2.851, 12.878, 1.197], [10.082, 6.943, 7.901], [9.707, 9.493, 10.828], [2.93, 2.486, 6.473], [8.462, 12.56, 7.826], [3.559, 8.682, 5.339], [4.058, 1.789, 13.246], [12.31, 3.499, 8.483], [1.374, 14.447, 4.662], [3.315, 4.688, 1.081], [9.776, 3.517, 5.751], [1.335, 8.935, 8.774], [5.451, 12.913, 12.833], [6.625, 12.356, 1.803], [10.15, 10.265, 0.718], [0.431, 1.801, 1.216], [4.851, 1.267, 2.853], [1.459, 14.311, 12.251], [4.809, 13.022, 5.52], [5.704, 3.45, 10.186], [1.199, 13.257, 8.4]]}}, "structure_relaxed_by_dft": {"cubic_cell_side_angstrom": 14.629, "positions_angstrom": {"Ge": [[5.521, 5.599, 11.657], [12.317, 10.571, 3.378], [5.921, 12.758, 7.928], [12.164, 13.265, 3.89], [13.689, 11.982, 7.307], [5.479, 2.801, 0.579], [7.651, 9.944, 1.018], [10.614, 2.395, 12.956], [0.29, 10.172, 11.006], [2.058, 10.297, 3.652], [5.941, 9.205, 4.495], [6.167, 0.675, 11.744], [6.735, 2.704, 4.166], [6.588, 11.596, 4.334], [14.349, 2.145, 9.762], [11.432, 5.66, 9.759], [9.184, 0.987, 6.959], [4.504, 6.967, 0.103], [13.834, 4.796, 2.289], [14.575, 12.718, 10.67], [8.177, 3.669, 9.685], [7.171, 11.317, 11.522], [11.608, 8.743, 12.195], [9.092, 13.549, 1.094], [0.804, 8.05, 2.945], [11.37, 12.754, 12.556], [14.101, 14.586, 2.65], [1.972, 4.259, 13.518], [3.468, 12.36, 10.887], [8.847, 11.994, 5.238], [2.704, 10.798, 7.21], [14.154, 0.933, 13.563], [13.524, 8.467, 7.715], [2.424, 2.272, 3.918], [8.972, 2.501, 2.888], [8.477, 4.952, 7.576], [8.285, 7.682, 12.47], [14.613, 1.286, 6.495], [12.359, 4.852, 6.079], [6.362, 5.977, 6.696], [2.296, 4.776, 7.524]], "Te": [[14.439, 5.884, 14.35], [1.269, 8.203, 0.351], [13.317, 7.203, 10.81], [12.177, 10.573, 8.864], [8.758, 13.154, 12.691], [12.887, 7.376, 3.224], [8.097, 1.392, 0.517], [11.896, 14.46, 14.549], [0.42, 6.122, 6.194], [10.728, 7.696, 14.52], [14.178, 10.174, 5.486], [6.623, 1.854, 6.66], [13.293, 3.058, 12.203], [6.739, 7.404, 10.248], [6.906, 7.853, 2.47], [1.659, 5.514, 3.632], [4.766, 10.647, 9.052], [9.252, 4.985, 1.993], [13.05, 10.703, 13.204], [5.567, 5.121, 4.36], [6.389, 9.453, 13.399], [2.522, 10.316, 12.366], [3.641, 10.2, 1.425], [4.924, 0.164, 9.233], [9.067, 1.276, 9.685], [9.607, 14.198, 3.898], [10.242, 9.854, 4.909], [12.253, 13.989, 10.418], [6.819, 5.404, 13.91], [4.229, 6.464, 8.185], [12.289, 13.998, 6.455], [13.236, 2.736, 4.622], [11.335, 4.037, 0.435], [0.238, 12.461, 1.232], [9.665, 4.84, 11.582], [1.499, 4.19, 9.946], [7.276, 8.451, 6.605], [3.156, 6.505, 12.294], [2.952, 12.899, 1.299], [10.12, 6.983, 7.931], [9.581, 9.567, 10.847], [2.917, 2.415, 6.612], [8.548, 12.486, 7.821], [3.52, 8.653, 5.277], [4.042, 1.732, 13.238], [12.271, 3.489, 8.512], [1.301, 14.421, 4.597], [3.388, 4.683, 1.21], [9.761, 3.527, 5.802], [1.4, 8.913, 8.765], [5.278, 12.872, 12.827], [6.629, 12.316, 1.793], [10.247, 10.375, 0.644], [0.6, 1.986, 1.11], [4.849, 1.259, 2.914], [1.438, 14.333, 12.161], [4.834, 13.079, 5.545], [5.605, 3.47, 10.178], [1.206, 13.154, 8.361]]}}, "run_times": ["melt and quench on a learned NEP in LAMMPS, and an anneal on PET-MAD-S 1.6, 6 runs (100 atoms): 1,029 to 1,489 s each on 4 vCPUs (AMD EPYC).", "r²SCAN+rVV10 relaxation in VASP, 5 runs (100 atoms): 427 to 947 s each on 16 vCPUs (AMD EPYC).", "r²SCAN response to a field in VASP, 2 runs (100 atoms): 2,420 to 4,039 s each on 16 vCPUs (AMD EPYC, Intel Xeon).", "r²SCAN+rVV10 force constants in VASP, 2 runs (100 atoms): 514 to 825 s each on 16 vCPUs (AMD EPYC).", "r²SCAN+rVV10 elastic constants in VASP, 5 runs (100 atoms): 837 to 1,385 s each on 16 vCPUs (AMD EPYC, Intel Xeon).", "HSE06 levels in VASP, 3 runs (100 atoms): 156 to 191 s each on 16 vCPUs (AMD EPYC, Intel Xeon).", "r²SCAN optical spectrum in VASP, 3 runs (100 atoms): 464 to 550 s each on 16 vCPUs (AMD EPYC, Intel Xeon).", "r²SCAN response to a field in VASP, with no result: 56 s on 16 vCPUs (Intel Xeon)."]}